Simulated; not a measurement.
{"formula": "SrYb2(PO4)2·2H2O", "space_group": "C2/m", "property": "electric field gradients and quadrupole couplings", "method": {"name": "r²SCAN", "program": "dft", "known_error": "In our tests on 74 crystals, 83 quadrupole couplings of various elements lay typically 10% from the measured ones, and within 25% four times in five, though small ones can be far off."}, "notes": ["The gradients are for atoms at rest. Vzz is the tensor's principal value of largest size. A coupling is the size of eQVzz/h, for the isotope's tabulated quadrupole moment Q (Stone, IAEA, INDC(NDS)-0833, 2021). A site's number counts its element's sites in the structure's order.", "Spin–orbit coupling is left out, which can move the gradients at and beside Yb. In our tests it moved some heavy elements' by next to nothing, and Bi's in Bi₂Se₃ by over half.", "Our tests had no ²H. Where water or a CH₃, NH₃ or NH₄ group turns, a measured coupling is an average, and can be far smaller.", "The remaining notes are on the crystal's structure and ground state.", "r²SCAN binds trivalent Yb too weakly, by about 0.6 eV for each Yb atom beyond its usual error, and divalent YbCl₂ by 0.4, in our tests against measurement."], "caution": "Some of these results are doubtful; see the notes after them.", "values": {"sites": {"Sr": {"Vzz_1e21_V_per_m2": -8.28, "asymmetry": 0.47, "isotope": "87Sr", "quadrupole_coupling_size_MHz": 61.0, "highest_NQR_line_MHz": 9.99}, "Yb": {"Vzz_1e21_V_per_m2": null}, "H1": {"Vzz_1e21_V_per_m2": 4.22, "asymmetry": 0.13, "isotope": "2H", "quadrupole_coupling_size_MHz": 0.292, "highest_NQR_line_MHz": 0.228}, "H2": {"Vzz_1e21_V_per_m2": 1.18, "asymmetry": 0.34, "isotope": "2H", "quadrupole_coupling_size_MHz": 0.081, "highest_NQR_line_MHz": 0.068}, "P": {"Vzz_1e21_V_per_m2": 1.83, "asymmetry": 0.05}, "O1": {"Vzz_1e21_V_per_m2": -12.4, "asymmetry": 0.92, "Vzz_axis": "along b", "isotope": "17O", "quadrupole_coupling_size_MHz": 7.7, "highest_NQR_line_MHz": 2.06}, "O2": {"Vzz_1e21_V_per_m2": 9.76, "asymmetry": 0.24, "Vzz_axis": "towards a neighbouring P", "isotope": "17O", "quadrupole_coupling_size_MHz": 6.04, "highest_NQR_line_MHz": 1.79}, "O3": {"Vzz_1e21_V_per_m2": 9.15, "asymmetry": 0.06, "Vzz_axis": "towards a neighbouring P", "isotope": "17O", "quadrupole_coupling_size_MHz": 5.66, "highest_NQR_line_MHz": 1.7}, "O4": {"Vzz_1e21_V_per_m2": 9.19, "asymmetry": 0.2, "Vzz_axis": "towards a neighbouring P", "isotope": "17O", "quadrupole_coupling_size_MHz": 5.69, "highest_NQR_line_MHz": 1.69}}}, "structure": {"cell": {"a": 9.159, "b": 6.673, "c": 7.759, "beta": 114.28}, "sites": [["Sr", "2a", 0, 0, 0], ["Yb", "4f", 0.25, 0.25, 0.5], ["H", "4i", 0.0598, 0, 0.6453], ["H", "4i", 0.2355, 0, 0.8032], ["P", "4i", 0.4032, 0, 0.1967], ["O", "4i", 0.1679, 0, 0.6527], ["O", "4i", 0.2754, 0, 0.9933], ["O", "4i", 0.3029, 0, 0.3204], ["O", "8j", 0.0085, 0.3097, 0.2398]], "relaxed_in": "r²SCAN", "starting_structure": "a calculated one from the Open Quantum Materials Database"}, "ground_state": {"method": "r²SCAN", "program": "dft", "energy_above_hull_meV_per_atom": 143, "magnetic_order": "none"}, "notes_on_the_results": {"notes": ["In 10²¹ V/m², Vzz comes out as +15.5 (asymmetry 0.85) at Yb. That isn't given as a value, since the f shell may be partly filled, and this calculation can't be relied on for which of its orbitals are filled.", "By Löwdin's projections, O1's p orbital along the axis of Vzz holds 1.87 electrons, and the two across it 1.56 each on average; O2's p orbital along the axis of Vzz holds 1.53 electrons, and the two across it 1.79 each on average; O4's p orbital along the axis of Vzz holds 1.54 electrons, and the two across it 1.77 each on average. These counts move charge from anions to cations, so they compare only between sites with like neighbours, and to about 0.03 electron. In our tests such counts followed large changes of a gradient, but not always those of about 10%.", "At Sr, H1, H2 and P, a coarser mesh of k-points may change the gradient by up to a quarter, or by 0.04 × 10²¹ V/m² where it is small.", "Where the asymmetry is near 1, Vzz's sign and axis say little.", "The remaining notes are on the crystal's structure and ground state.", "r²SCAN puts ytterbium's filled 4f states too high, which often closes a gap. In that functional the crystal's electrons nearly fill whole bands, so the real one may well be a semiconductor.", "Spin–orbit coupling takes the ground state's density of states at the Fermi level from 0.17 to 0.00 per eV per atom."]}, "run_times": {"this_property": ["r²SCAN single point with electric field gradients, 2 runs (19 atoms): 12 s (432 k-points) and 48 s (847 k-points) on 16 vCPUs.", "r²SCAN single point (19 atoms, 432 k-points): 30 s on 16 vCPUs (Intel Xeon).", "Together these used 24 vCPU-minutes."]}}